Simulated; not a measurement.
{"formula": "Pb3Gd8O8", "space_group": "C2/m", "property": "band gap", "method": {"name": "HSE06, without phonons or spin–orbit coupling", "program": "dft", "known_error": "In our tests HSE06 left no gap in two magnets that are measured to have one of about 1 eV or more."}, "notes": ["The calculation keeps the crystal's symmetry, so it could miss a gap that needs orbitals or charges to order, or atoms to pair.", "The remaining notes are on the crystal's structure and ground state.", "Without a U, r²SCAN can turn an insulating oxide or halide with moments into a metal.", "r²SCAN can choose the wrong magnetic order in a metal."], "caution": "The crystal's structure or ground state is in some doubt; see the notes after the results.", "structure": {"cell": {"a": 14.094, "b": 3.835, "c": 15.046, "beta": 111.13}, "sites": [["Pb", "2a", 0, 0, 0], ["Pb", "4i", 0.1628, 0, 0.251], ["Gd", "4i", 0.1202, 0, 0.6468], ["Gd", "4i", 0.2802, 0, 0.9137], ["Gd", "4i", 0.3556, 0, 0.5747], ["Gd", "4i", 0.4478, 0, 0.1799], ["O", "4i", 0.1212, 0, 0.7934], ["O", "4i", 0.168, 0, 0.5118], ["O", "4i", 0.2948, 0, 0.0679], ["O", "4i", 0.471, 0, 0.3673]], "relaxed_in": "r²SCAN", "starting_structure": "a guess, made by putting other elements into another crystal's structure, and relaxing or resizing it with learned potentials"}, "values": {"band_gap_eV": 0.0}, "ground_state": {"method": "r²SCAN", "program": "dft", "energy_above_hull_meV_per_atom": 0, "band_gap_eV": 0.0, "band_gap_with_spin_orbit_eV": 0.0, "magnetic_order": "antiferromagnetic", "kind_of_order_is_decided_in_this_method": false}, "notes_on_the_results": {"notes": ["The remaining notes are on the crystal's structure and ground state.", "The magnetic order is undecided, since the lowest states are too close to rank with confidence."]}, "run_times": {"this_property": ["HSE06 single point with band energies, 2 runs (38 atoms, 12 k-points, bands at 11 k-points, spin-polarised): 3.5 to 3.6 min each on 32 vCPUs (Intel Xeon).", "PBEsol+U single point, 2 runs (38 atoms, 4 k-points, spin-polarised): 51 to 81 s each on 4 vCPUs (Intel Xeon).", "PBEsol+U search for the lowest filling of the orbitals (38 atoms, 4 k-points, spin-polarised, light settings): 12 min on 4 vCPUs (Intel Xeon).", "Together these used 4.8 vCPU-hours."]}}